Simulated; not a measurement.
{"formula": "Nb6CoAl2", "space_group": "P-62m", "property": "relaxed structure and formation energy", "method": {"name": "r²SCAN", "program": "dft", "known_error": "On alloys and other crystals with few anions or none in our tests, it missed measured formation enthalpies by 0.05 eV per atom and volumes by 1.5% on average. Its competing phases and elements may have used any of our builds. Put on one zero, their energies agreed within 0.13 meV per atom in nine of ten, but about one magnetic run in fifty ended in another state."}, "notes": ["A learned potential took the relaxation's first steps, and DFT finished it. No distortion of lower symmetry was looked for, except any that an order of spins or orbitals brings, so the crystal may be unstable against one.", "The hull is built from a list of measured and predicted phases of these elements, in the same method. Most of those were relaxed by a learned potential and then loosely by DFT, which in a few left the potential's cell as it was.", "In our tests the cohesive energies of 22 transition metals missed by 0.4 eV per atom on average, and a compound carries its elements' errors in proportion.", "The states at the Fermi level are averaged over about 0.1 eV.", "A label such as Nb1 counts that element's sites, in the structure's order.", "The formation energy is relative to bcc Nb, ferromagnetic fcc Co (lower in r²SCAN than its usual form) and fcc Al.", "Our list of phases has no other structure of this formula, so none was compared.", "r²SCAN puts the magnetic metals Cr, Fe and Co too low in energy beside many of their compounds, so one that has been made can seem unstable, most of all where that element is among its competing phases. In our tests, the formation energies of CoSb, Co₂P, Zr₂Co, HfCo₂, FeGe, FeSi and Cr₃Si lay about 0.1 to 0.2 eV per atom above measured ones, but those of Pt's alloys with Cr or Fe (CrPt₃, FePt, FePt₃ and Fe₃Pt) lay about as far below."], "values": {"formation_energy_eV_per_atom": -0.183, "energy_above_hull_meV_per_atom": 93, "cohesive_energy_eV_per_atom": 5.79, "band_gap_eV": 0.0, "states_at_fermi_level_per_eV_per_atom": 0.65, "unenhanced_sommerfeld_coefficient_mJ_per_K2_per_mol_of_atoms": 1.52, "density_g_per_cm3": 7.33, "volume_Å3_per_atom": 16.87, "magnetic_order": "none", "dimensions_of_bonding": 3, "is_polar": false, "nearest_neighbours_Å": {"Nb–Co": 2.47, "Nb–Al": 2.75}, "neighbours": {"Nb1": "4 Al at 2.76 Å, 1 Co at 2.96 Å and 8 Nb (2 at 2.97, 4 at 3.08 and 2 at 3.35 Å)", "Nb2": "2 Co at 2.47 Å (85° apart), 2 Al at 2.75 Å and 10 Nb at 2.97 to 3.35 Å", "Co": "9 Nb (6 at 2.47 and 3 at 2.96 Å)", "Al": "9 Nb (3 at 2.75 and 6 at 2.76 Å)"}, "shortest_distances_of_other_pairs_Å": {"Co–Co": 3.35, "Al–Al": 3.35}, "lowest_mixture_of_other_formulas": [{"formula": "Nb2Al", "space_group": "P4_2/mnm", "share_of_atoms": 0.5, "formation_energy_eV_per_atom": -0.349, "structure_is_from": "the Materials Project"}, {"formula": "Nb", "share_of_atoms": 0.278}, {"formula": "Co2NbAl", "space_group": "Fm-3m", "share_of_atoms": 0.222, "formation_energy_eV_per_atom": -0.458, "structure_is_from": "the Materials Project"}], "energy_above_that_mixture_meV_per_atom": 93}, "structure": {"cell": {"a": 7.233, "c": 3.35}, "sites": [["Nb", "3f", 0.4091, 0, 0], ["Nb", "3g", 0.7483, 0, 0.5], ["Co", "1a", 0, 0, 0], ["Al", "2d", "1/3", "2/3", 0.5]], "relaxed_in": "r²SCAN", "before_relaxation": {"source": "a calculated one from the Alexandria database", "space_group": "P-62m", "cell": {"a": 7.255, "c": 3.375}, "sites": [["Nb", "3f", 0.4077, 0, 0], ["Nb", "3g", 0.747, 0, 0.5], ["Co", "1a", 0, 0, 0], ["Al", "2d", "1/3", "2/3", 0.5]]}}, "notes_on_the_results": {"notes": ["No lower state came from starting with parallel or opposed spins."]}, "run_times": {"relaxation_and_ground_state": ["The learned potential PET-OMat, first guess at the structure, which DFT may not use (9 atoms): 10 s on 4 vCPUs (AMD EPYC).", "r²SCAN single point, 10 runs: from 11 s (9 atoms, 275 k-points, light settings) to 72 s (18 atoms, 150 k-points, spin-polarised, light settings) on 4 vCPUs (Intel Xeon), summing to 4.0 min.", "r²SCAN single point, 2 runs (18 atoms, spin-polarised, light settings): 37 s (198 k-points) and 72 s (216 k-points) on 16 vCPUs (Intel Xeon).", "r²SCAN relaxation (9 atoms, 275 k-points, 6 steps): 36 s on 4 vCPUs (Intel Xeon).", "r²SCAN single point with band energies (9 atoms, 432 k-points, bands at 144 k-points): 27 s on 16 vCPUs (Intel Xeon).", "Together these used 55 vCPU-minutes."]}}